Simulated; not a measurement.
{"material": "monolayer phosphorene on Pt(100)", "family": "contacts to monolayer semiconductors", "design": {"channel": "phosphorene", "contact": "Pt", "face": "(100)"}, "system": "monolayer phosphorene on Pt(100)", "channel": "phosphorene", "contact": "Pt", "contact_structure": "fcc", "contact_face": "(100)", "method": "One unstrained sheet on a slab of the contact, relaxed in r²SCAN+rVV10 by our DFT code, with 0.1 eV of Gaussian smearing, from a structure that the learned potential PET-MAD had chosen and relaxed. The free sheet's HSE06 band edges, with spin–orbit shifts from r²SCAN in VASP, are placed by the electrostatic potential at the sheet's innermost atoms. The values are the cells' weighted mean.", "check_against_measurements": {"summary": "Against published spectra of 18 monolayers on clean conductors (such as those of Bruix et al.), hole barriers were 0.20 eV off (root mean square, and 0.64 at worst), and the change from one channel to another 0.13 eV off, while three monolayer transistors' electron barriers (Xing et al. and Liu et al.) were 0.16 to 0.63 eV under the calculated ones. The change from one contact to another is much less sure: in those spectra it was 0.23 eV off, no better than predicting no change (0.20), and in devices, mostly of thicker flakes that were calculated as one sheet, it was 0.34 eV off against 0.42, a gain that rests on one laboratory's series, with only 5 of 14 large calculated changes measured at half their size or more. One more measured contact gave no result, as its relaxation didn't settle. A later comparison, with one spectrum each of MoSSe, WSSe, PtTe₂, phosphorene, arsenene and PbI₂ (such as that of Sakano et al.), was worse: their hole barriers were 0.38 eV off (0.73 for phosphorene), and a change of channel 0.41 eV, against 0.73 for predicting none. Beyond those, only the dichalcogenides of Mo and W, PtSe₂, InSe and GaSe were compared. The other properties, the metallic compounds and most of the other contacts weren't.", "properties": {"electron barrier": {"bar": "missed, with an error of 0.23 eV in a change of contact in spectra, against 0.20 for predicting no change, though it met the bar in devices and, over all the spectra, for a change of channel", "least_change_taken_as_resolved": "0.45 eV"}, "hole barrier": {"bar": "missed, with an error of 0.23 eV in a change of contact in spectra, against 0.20 for predicting no change, though it met the bar in devices and, over all the spectra, for a change of channel", "least_change_taken_as_resolved": "0.45 eV"}}, "failed": {"a barrier's change between two contacts, against spectra": "an error in a change of 0.23 eV, against a bar of 0.40 and 0.20 for predicting no change, though it beat that against devices"}}, "limits": "This is an ideal, clean and static contact to an undoped sheet, unlike a metal that is evaporated straight onto one. The free sheet's edges are moved rigidly, which leaves out the contact's screening of the gap and the mixing of their states. Barriers read from transistors can be far lower. Only pure Fe, Co and Ni have spin, and no charge density wave is looked for, though a contact's free top layer can relax into one. The sheet can shift one thin slab's work function by up to about 0.3 eV.", "caution": "Some of these results are doubtful; see the notes after them.", "definitions": "The electron barrier is the sheet's conduction edge less the Fermi level, and the hole barrier the Fermi level less its valence edge. The spacing is between the two facing planes of atoms. The work of separation parts the two without letting either relax.", "free_sheet": {"structure": "black phosphorus", "lattice_A": [3.287, 4.587], "ionisation_energy_eV": 5.432, "electron_affinity_eV": 3.915}, "values": {"electron_barrier_eV": 0.301, "hole_barrier_eV": 1.216, "work_function_of_slab_underside_eV": 5.814, "vacuum_level_change_on_adding_sheet_eV": -1.433, "rigid_work_of_separation_J_per_m2": 3.231, "spacing_between_outer_planes_A": 2.031}, "cells": [{"contact_thickness": "5 planes", "contact_strains": [0.0172, -0.038], "area_A2": 45.22, "weight": 0.5, "values": {"electron_barrier_eV": 0.296, "hole_barrier_eV": 1.221, "work_function_of_slab_underside_eV": 5.806, "vacuum_level_change_on_adding_sheet_eV": -1.43, "rigid_work_of_separation_J_per_m2": 3.235, "spacing_between_outer_planes_A": 2.031}, "largest_force_eV_per_A": 0.01, "structure_from_learned_potential": {"cell_A": [[3.287, 4.587, 0.0], [-6.573, 4.587, 0.0], [0.0, 0.0, 26.272]], "symbols": ["P", "P", "P", "P", "P", "P", "P", "P", "P", "P", "P", "P", "Pt", "Pt", "Pt", "Pt", "Pt", "Pt", "Pt", "Pt", "Pt", "Pt", "Pt", "Pt", "Pt", "Pt", "Pt", "Pt", "Pt", "Pt", "Pt", "Pt", "Pt", "Pt", "Pt", "Pt", "Pt", "Pt", "Pt", "Pt", "Pt", "Pt"], "positions_A": [[-5.262, 11.47, 19.272], [-3.606, 12.903, 19.269], [-3.61, 13.704, 17.179], [-5.162, 15.264, 17.061], [-1.901, 6.909, 19.251], [-0.295, 8.358, 19.254], [-0.324, 9.183, 17.072], [-1.874, 10.746, 17.181], [-1.875, 11.542, 19.272], [-0.218, 12.973, 19.265], [-0.223, 13.876, 17.187], [-1.974, 15.16, 17.191], [-2.744, 5.356, 14.927], [-0.539, 3.821, 15.069], [1.624, 2.301, 15.077], [-4.387, 3.056, 15.554], [-2.182, 1.625, 14.974], [-0.015, -0.088, 14.968], [-3.013, 7.262, 12.983], [-0.822, 5.733, 12.983], [1.369, 4.204, 12.983], [-4.656, 4.969, 12.983], [-2.465, 3.44, 12.983], [-0.274, 1.911, 12.983], [0.0, 0.0, 10.963], [-4.382, 3.058, 10.963], [-2.191, 1.529, 10.963], [1.643, 2.293, 10.963], [-2.739, 5.351, 10.963], [-0.548, 3.822, 10.963], [-0.274, 1.911, 8.953], [-4.656, 4.969, 8.953], [-2.465, 3.44, 8.953], [1.369, 4.204, 8.953], [-3.013, 7.262, 8.953], [-0.822, 5.733, 8.953], [-0.548, 3.822, 7.0], [1.643, 2.293, 7.0], [-2.739, 5.351, 7.0], [-2.191, 1.529, 7.0], [0.0, 0.0, 7.0], [-4.382, 3.058, 7.0]]}, "structure_after_dft": {"cell_A": [[3.287, 4.587, 0.0], [-6.573, 4.587, 0.0], [0.0, 0.0, 26.272]], "symbols": ["P", "P", "P", "P", "P", "P", "P", "P", "P", "P", "P", "P", "Pt", "Pt", "Pt", "Pt", "Pt", "Pt", "Pt", "Pt", "Pt", "Pt", "Pt", "Pt", "Pt", "Pt", "Pt", "Pt", "Pt", "Pt", "Pt", "Pt", "Pt", "Pt", "Pt", "Pt", "Pt", "Pt", "Pt", "Pt", "Pt", "Pt"], "positions_A": [[-5.263, 11.485, 19.253], [-3.604, 12.915, 19.235], [-3.612, 13.735, 17.137], [-5.184, 15.268, 17.038], [-1.891, 6.904, 19.259], [-0.306, 8.377, 19.26], [-0.297, 9.188, 17.041], [-1.869, 10.722, 17.137], [-1.878, 11.541, 19.236], [-0.219, 12.971, 19.254], [-0.226, 13.87, 17.158], [-1.968, 15.173, 17.159], [-2.74, 5.351, 14.907], [-0.535, 3.81, 15.066], [1.629, 2.305, 15.068], [-4.382, 3.057, 15.532], [-2.179, 1.619, 14.957], [-0.012, -0.09, 14.956], [-3.013, 7.262, 12.954], [-0.822, 5.733, 12.954], [1.369, 4.204, 12.954], [-4.656, 4.969, 12.954], [-2.465, 3.44, 12.954], [-0.274, 1.911, 12.954], [0.0, 0.0, 10.959], [-4.382, 3.058, 10.959], [-2.191, 1.529, 10.959], [1.643, 2.293, 10.959], [-2.739, 5.351, 10.959], [-0.548, 3.822, 10.959], [-0.274, 1.911, 8.985], [-4.656, 4.969, 8.985], [-2.465, 3.44, 8.985], [1.369, 4.204, 8.985], [-3.013, 7.262, 8.985], [-0.822, 5.733, 8.985], [-0.548, 3.822, 7.043], [1.643, 2.293, 7.043], [-2.739, 5.351, 7.043], [-2.191, 1.529, 7.043], [0.0, 0.0, 7.043], [-4.382, 3.058, 7.043]]}}, {"contact_thickness": "6 planes", "contact_strains": [0.0172, -0.038], "area_A2": 45.22, "weight": 0.5, "values": {"electron_barrier_eV": 0.306, "hole_barrier_eV": 1.211, "work_function_of_slab_underside_eV": 5.821, "vacuum_level_change_on_adding_sheet_eV": -1.435, "rigid_work_of_separation_J_per_m2": 3.228, "spacing_between_outer_planes_A": 2.032}, "largest_force_eV_per_A": 0.006, "structure_from_learned_potential": {"cell_A": [[3.287, 4.587, 0.0], [-6.573, 4.587, 0.0], [0.0, 0.0, 28.291]], "symbols": ["P", "P", "P", "P", "P", "P", "P", "P", "P", "P", "P", "P", "Pt", "Pt", "Pt", "Pt", "Pt", "Pt", "Pt", "Pt", "Pt", "Pt", "Pt", "Pt", "Pt", "Pt", "Pt", "Pt", "Pt", "Pt", "Pt", "Pt", "Pt", "Pt", "Pt", "Pt", "Pt", "Pt", "Pt", "Pt", "Pt", "Pt", "Pt", "Pt", "Pt", "Pt", "Pt", "Pt"], "positions_A": [[-6.257, 14.6, 21.29], [-4.6, 16.032, 21.284], [-4.605, 16.934, 19.206], [-6.357, 18.218, 19.21], [-3.071, 9.942, 21.291], [-1.415, 11.375, 21.288], [-1.419, 12.175, 19.198], [-2.971, 13.737, 19.079], [-2.997, 14.554, 21.269], [-1.391, 16.003, 21.272], [-1.42, 16.826, 19.09], [-2.97, 18.39, 19.199], [-2.758, 5.359, 17.094], [-0.554, 3.826, 16.945], [1.652, 2.291, 17.087], [-4.398, 2.97, 16.987], [-2.197, 1.527, 17.57], [0.009, 0.096, 16.993], [-3.013, 7.262, 15.003], [-0.822, 5.733, 15.003], [1.369, 4.204, 15.003], [-4.656, 4.969, 15.003], [-2.465, 3.44, 15.003], [-0.274, 1.911, 15.003], [0.0, 0.0, 12.979], [-4.382, 3.058, 12.979], [-2.191, 1.529, 12.979], [1.643, 2.293, 12.979], [-2.739, 5.351, 12.979], [-0.548, 3.822, 12.979], [-0.274, 1.911, 10.964], [-4.656, 4.969, 10.964], [-2.465, 3.44, 10.964], [1.369, 4.204, 10.964], [-3.013, 7.262, 10.964], [-0.822, 5.733, 10.964], [-0.548, 3.822, 8.954], [1.643, 2.293, 8.954], [-2.739, 5.351, 8.954], [-2.191, 1.529, 8.954], [0.0, 0.0, 8.954], [-4.382, 3.058, 8.954], [-0.822, 5.733, 7.0], [1.369, 4.204, 7.0], [-3.013, 7.262, 7.0], [-2.465, 3.44, 7.0], [-0.274, 1.911, 7.0], [-4.656, 4.969, 7.0]]}, "structure_after_dft": {"cell_A": [[3.287, 4.587, 0.0], [-6.573, 4.587, 0.0], [0.0, 0.0, 28.291]], "symbols": ["P", "P", "P", "P", "P", "P", "P", "P", "P", "P", "P", "P", "Pt", "Pt", "Pt", "Pt", "Pt", "Pt", "Pt", "Pt", "Pt", "Pt", "Pt", "Pt", "Pt", "Pt", "Pt", "Pt", "Pt", "Pt", "Pt", "Pt", "Pt", "Pt", "Pt", "Pt", "Pt", "Pt", "Pt", "Pt", "Pt", "Pt", "Pt", "Pt", "Pt", "Pt", "Pt", "Pt"], "positions_A": [[-6.261, 14.597, 21.245], [-4.603, 16.027, 21.264], [-4.611, 16.927, 19.167], [-6.349, 18.233, 19.167], [-3.07, 9.959, 21.264], [-1.412, 11.389, 21.244], [-1.417, 12.207, 19.143], [-2.99, 13.738, 19.037], [-2.987, 14.548, 21.256], [-1.401, 16.023, 21.257], [-1.396, 16.835, 19.039], [-2.969, 18.366, 19.144], [-2.755, 5.358, 17.071], [-0.549, 3.822, 16.916], [1.658, 2.286, 17.069], [-4.4, 2.965, 16.964], [-2.191, 1.528, 17.521], [0.018, 0.092, 16.965], [-3.013, 7.262, 14.963], [-0.822, 5.733, 14.963], [1.369, 4.204, 14.963], [-4.656, 4.969, 14.963], [-2.465, 3.44, 14.963], [-0.274, 1.911, 14.963], [0.0, 0.0, 12.966], [-4.382, 3.058, 12.966], [-2.191, 1.529, 12.966], [1.643, 2.293, 12.966], [-2.739, 5.351, 12.966], [-0.548, 3.822, 12.966], [-0.274, 1.911, 10.982], [-4.656, 4.969, 10.982], [-2.465, 3.44, 10.982], [1.369, 4.204, 10.982], [-3.013, 7.262, 10.982], [-0.822, 5.733, 10.982], [-0.548, 3.822, 9.006], [1.643, 2.293, 9.006], [-2.739, 5.351, 9.006], [-2.191, 1.529, 9.006], [0.0, 0.0, 9.006], [-4.382, 3.058, 9.006], [-0.822, 5.733, 7.065], [1.369, 4.204, 7.065], [-3.013, 7.262, 7.065], [-2.465, 3.44, 7.065], [-0.274, 1.911, 7.065], [-4.656, 4.969, 7.065]]}}], "notes_on_the_results": {"notes": ["in the first cell, the contact's top atoms have rearranged, by up to 0.45 Å over the learned potential's relaxation and DFT's, while the slab's underside was held flat, so the barriers and the step in the vacuum level include any change that this makes in the contact", "in the second cell, the contact's top atoms have rearranged, by up to 0.44 Å over the learned potential's relaxation and DFT's, while the slab's underside was held flat, so the barriers and the step in the vacuum level include any change that this makes in the contact", "in the slab's own method the sheet's conduction edge lies at +0.04 eV from the Fermi level, so with 0.1 eV of smearing electrons enter that band and hold the Fermi level there; the electron barrier uses HSE06's edge with its spin–orbit shift, which lies at +0.26 eV from that one", "the sheet is bound by over 2 J/m², so mixed states probably fill its gap, and the barriers only say where the free sheet's edges would lie"]}, "run_times": ["starting structure from the learned potential PET-MAD, 2 runs (42 to 48 atoms): 46 to 52 s each on 16 vCPUs (AMD EPYC).", "r²SCAN+rVV10 relaxation in our DFT code, 2 runs (42 to 48 atoms): 126 to 167 s each on 16 vCPUs (AMD EPYC).", "r²SCAN+rVV10 single point in our DFT code, 2 runs (42 to 48 atoms): 125 to 136 s each on 16 vCPUs (AMD EPYC).", "r²SCAN+rVV10 single points on the whole and its two parts in our DFT code, 2 runs (42 to 48 atoms): 101 to 120 s each on 16 vCPUs (AMD EPYC)."]}